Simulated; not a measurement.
{"formula": "CaIrGe2", "space_group": "Immm", "property": "Mössbauer parameters", "of": {"nucleus": "193Ir"}, "method": {"name": "r²SCAN", "program": "dft", "known_error": "These runs use's own PAW data, which differ from the ground state's."}, "notes": ["Spin–orbit coupling is left out, which can move the gradients at and beside Ir. In our tests it moved some heavy elements' by next to nothing, and Bi's in Bi₂Se₃ by over half.", "The line was fitted to shifts from −2.26 to +0.26 mm/s, so one outside that range may be further off."], "caution": "The crystal's structure or ground state is in some doubt; see the notes after the results.", "structure": {"cell": {"a": 4.381, "b": 8.864, "c": 15.951}, "sites": [["Ca", "4g", 0, 0.2444, 0], ["Ca", "4i", 0, 0, 0.2056], ["Ir", "8l", 0, 0.2499, 0.3524], ["Ge", "4i", 0, 0, 0.4189], ["Ge", "4j", 0.5, 0, 0.0793], ["Ge", "8l", 0, 0.3483, 0.1988]], "relaxed_in": "r²SCAN", "starting_structure": "a calculated one from the Open Quantum Materials Database"}, "values": {"sites": {"Ir": {"isomer_shift_mm_per_s": 0.29, "quadrupole_splitting_mm_per_s": -3.51, "Vzz_1e21_V_per_m2": -22.0, "asymmetry": 0.45, "Vzz_axis": "at 30° to its shortest bond (to Ge)"}}}, "ground_state": {"method": "r²SCAN", "program": "dft", "energy_above_hull_meV_per_atom": 23, "magnetic_order": "none"}, "notes_on_the_results": {"notes": ["The parameters are for atoms at rest. Velocities are for the γ ray of 73 keV. The splitting has the sign of eQVzz, for the ground level's tabulated quadrupole moment Q of +751 mb (Stone, IAEA, INDC(NDS)-0833, 2021).", "By Löwdin's projections in the DFT code, Ir's d orbitals hold 8.13 electrons, and dxy + dx²−y² − (dxz + dyz)/2 − dz² is +0.03, with z along the axis of Vzz. These counts move charge from anions to cations, so they compare only between sites with like neighbours, and to about 0.03 electron. A positive imbalance makes Vzz more positive, but uneven p orbitals, which aren't counted, often outweigh it.", "The isomer shift is against Ir metal, from the density at the nucleus by a straight line that is fitted to the measured shifts of 7 sites. So few sites make the known error itself unsure, and five of them are complex ions, which we calculated in salts of our own choice.", "The remaining notes are on the crystal's structure and ground state.", "Learned potentials relaxed some other structures of this formula and put them higher, and DFT didn't calculate them, so one may still be lower."]}, "run_times": {"this_property": ["r²SCAN single point with electric field gradients (16 atoms, 648 k-points): 3.1 min on 4 vCPUs (Intel Xeon).", "r²SCAN single point with electric field gradients on a coarser k-mesh as a check (16 atoms, 288 k-points): 62 s on 4 vCPUs (Intel Xeon).", "r²SCAN single point (16 atoms, 288 k-points): 24 s on 16 vCPUs (Intel Xeon).", "Together these used 23 vCPU-minutes."]}}